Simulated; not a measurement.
{"formula": "YAg3Se3", "space_group": "R-3", "property": "effective masses", "method": {"name": "r²SCAN without spin–orbit coupling or phonons, as the bare bands' conductivity masses, averaged over each edge's carriers at 300 K", "program": "The DFT code and BoltzTraP2 26.3.1", "known_error": "In our tests against HSE06 with spin–orbit coupling, r²SCAN's mean masses were 8% off for the electrons of 12 semiconductors and 13% off for the holes of nine, which were mostly too light."}, "notes": ["A carrier's mass is the harmonic mean over directions.", "The distance to the next band is the least at one k-point, among the states within 0.1 eV of the edge.", "Coordinates of k are in the reciprocal axes of the conventional cell.", "The remaining notes are on the crystal's structure and ground state.", "r²SCAN puts Cu's and Ag's filled d levels too high, so such a compound's gap is typically 0.6 to 1.1 eV too narrow, and can close."], "structure": {"cell": {"a": 7.428, "c": 20.913}, "sites": [["Ag", "18f", 0.0033, 0.3425, 0.3713], ["Y", "6c", 0, 0, 0.1664], ["Se", "18f", 0.001, 0.6628, 0.4274]], "relaxed_in": "r²SCAN", "starting_structure": "a calculated one from the Alexandria database"}, "values": {"electron_mass_mₑ": 0.18, "electron_masses_by_direction_mₑ": {"in the ab plane": 0.21, "along c": 0.14}, "electron_density_of_states_mass_mₑ": 0.17, "effective_density_of_conduction_states_at_300_K_per_cm3": 1.8e+18, "conduction_bottom_at": "Γ", "distance_to_the_next_conduction_band_eV": 1.49, "hole_mass_mₑ": 0.68, "hole_masses_by_direction_mₑ": {"in the ab plane": 0.86, "along c": 0.47}, "hole_density_of_states_mass_mₑ": 3.0, "effective_density_of_valence_states_at_300_K_per_cm3": 1.3e+20, "valence_top_at": "near k = (0.25, −0.25, 0.01)", "distance_to_the_next_valence_band_eV": 0.0}, "ground_state": {"method": "r²SCAN", "program": "dft", "energy_above_hull_meV_per_atom": 24, "magnetic_order": "none"}, "notes_on_the_results": {"notes": ["The valence band comes within 0.02 eV of its top at Γ too."]}, "run_times": {"this_property": ["r²SCAN single point with band energies, 2 runs (14 atoms, 3×3×3 k-mesh): 10 s (bands at 1 k-point) and 21 s (bands at 35 k-points) on 4 vCPUs (AMD EPYC).", "r²SCAN single point with band energies, 5 runs (14 atoms, 3×3×3 k-mesh): from 20 s (bands at 266 k-points) to 37 s (bands at 320 k-points) on 16 vCPUs (AMD EPYC), summing to 2.3 min.", "BoltzTraP2, band interpolation and Boltzmann transport (14 atoms, 4 bands, 759 irreducible k-points): 27 s on 4 vCPUs (AMD EPYC).", "Together these used 40 vCPU-minutes."]}}